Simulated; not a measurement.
{"formula": "HoHg2", "space_group": "P6/mmm", "property": "electric field gradients and quadrupole couplings", "method": {"name": "r²SCAN", "program": "our DFT code", "known_error": "These runs use our DFT code's usual PAW data, as the ground state did."}, "notes": ["The gradients are for atoms at rest. Vzz is the tensor's principal value of largest size. A coupling is the size of eQVzz/h, for the isotope's tabulated quadrupole moment Q (Stone, IAEA, INDC(NDS)-0833, 2021).", "Spin–orbit coupling is left out, which can move the gradients at and beside Hg. In our tests it moved some heavy elements' by next to nothing, and Bi's in Bi₂Se₃ by over half.", "We haven't compared a gradient at Hg with measurement, so the known error doesn't cover it.", "The gradients are those of the magnetic state, whose order, uneven filling of the orbitals or slight distortion can give a site a gradient or an asymmetry that the structure's symmetry forbids. Where it makes a site's atoms differ, the largest is given. An NQR line leaves out the hyperfine field of that order, which would split it.", "In our tests on five metals of lanthanides with 4f in the core, each relaxed in both codes, our DFT code's and VASP's gradients at atoms other than the lanthanide and Pt differed by up to a quarter, and small ones and their asymmetries by more.", "Any hyperfine field from the 4f moments of Ho is left out.", "The remaining notes are on the crystal's structure and ground state.", "Ho is calculated as trivalent, with its 4f electrons held in the core, so their moment and levels are left out. Its PAW file is pslibrary's, regenerated with an added f projector that was set by agreement with VASP.", "The ground state's values with spin–orbit coupling are our DFT code's without it, plus the changes that VASP finds in r²SCAN, since our DFT code can't add it with our PAW files that hold 4f electrons in the core."], "caution": "The crystal's structure or ground state is in some doubt; see the notes after the results.", "values": {"sites": {"Ho": {"Vzz_1e21_V_per_m2": null}, "Hg": {"Vzz_1e21_V_per_m2": 32.7, "asymmetry": 0.0, "Vzz_axis": "along c", "isotope": "201Hg", "quadrupole_coupling_size_MHz": 306, "highest_NQR_line_MHz": 153}}}, "structure": {"cell": {"a": 4.852, "c": 3.437}, "sites": [["Ho", "1a", 0, 0, 0], ["Hg", "2d", "1/3", "2/3", 0.5]], "relaxed_in": "r²SCAN", "starting_structure": "a measured one from the Crystallography Open Database"}, "ground_state": {"method": "r²SCAN", "program": "our DFT code", "energy_above_hull_meV_per_atom": 17, "magnetic_order_without_4f_moments": "ferromagnetic"}, "notes_on_the_results": {"notes": ["In 10²¹ V/m², Vzz comes out as −4.15 (asymmetry 0.00) at Ho. That isn't given as a value, since the 4f electrons are frozen as a round shell, which leaves out their own gradient.", "The remaining notes are on the crystal's structure and ground state.", "Learned potentials relaxed some other structures of this formula and put them higher, and DFT didn't calculate them, so one may still be lower.", "DFT often gives a metal weak moments, outside its 4f shells, that the real one lacks, so this one's may not be real."]}, "run_times": {"this_property": ["Our DFT code, r²SCAN single point with electric field gradients (3 atoms, 17,457 k-points, spin-polarised): 71 s on 16 vCPUs (Intel Xeon).", "Our DFT code, r²SCAN single point with electric field gradients on a coarser k-mesh as a check (3 atoms, 6,936 k-points, spin-polarised): 61 s on 4 vCPUs (Intel Xeon).", "Together these used 23 vCPU-minutes."]}}